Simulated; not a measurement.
{"formula": "CaSiAs2", "space_group": "C2/c", "property": "orbital make-up of the electronic states", "method": {"name": "r²SCAN, with Löwdin's projections of the states", "program": "our DFT code", "known_error": "In our tests on 61 crystals, our DFT code and VASP agreed within 0.05 eV on a centre and 1 point on a share nine times in ten, but another choice of orbitals often changes a share by 10 to 60% of itself, and typically moves a centre by 0.1 eV, or by 0.3 for an early metal's d and 0.7 for a metal's p."}, "notes": ["Our DFT code projects the states on free atoms' orbitals, made orthogonal by Löwdin's method, and our own script averages over energy, so counts and shares are approximate.", "A shell's centre is the mean energy of the middle 80% of its filled states, over all its element's atoms, and its marks are the means around their 10% and 90% points. Its count includes its share of the bonds, so a formally empty shell has one too.", "Energies are from the valence-band top, and states are counted down to −17 eV. A shell may have gaps between its marks, so its centre is a mean and needn't be a level. Weight in a distant band can pull a mark far out, and the centre too.", "The shares of the highest filled and the lowest empty state are means over any states that are degenerate with them. Those within 0.3 eV can differ, since a flatter band nearby can outweigh that state.", "The rest of the states lies in shells that aren't named, such as most elements' outer s, or in no orbital, as between the atoms. Most metals' empty p shells aren't projected on, so their neighbours' counts and shares take in part of that weight.", "The empty d shell of Ca is projected on for the shares, and not for the counts.", "The d shell of Ca is wide enough to take in part of the neighbours' states, so its weight in the filled states can be too high.", "The remaining notes are on the crystal's structure and ground state.", "The gap in r²SCAN is typically 20 to 30% too narrow, by our tests."], "structure": {"cell": {"a": 10.683, "b": 10.472, "c": 13.838, "beta": 100.83}, "sites": [["Ca", "8f", 0.0079, 0.1664, 0.3897], ["Ca", "8f", 0.2033, 0.4594, 0.1249], ["Si", "8f", 0.1021, 0.1865, 0.6535], ["Si", "8f", 0.1417, 0.4381, 0.8439], ["As", "4e", 0, 0.4126, 0.25], ["As", "4e", 0, 0.9448, 0.25], ["As", "8f", 0.0178, 0.3415, 0.9482], ["As", "8f", 0.1852, 0.0389, 0.5528], ["As", "8f", 0.2413, 0.1964, 0.2433]], "relaxed_in": "r²SCAN", "starting_structure": "a calculated one from the Alexandria database"}, "values": {"filled_shells": {"Si 3p": {"electrons_per_atom": 2.5, "centre_eV": null, "lower_mark_eV": null, "upper_mark_eV": -1.9}, "As 4s": {"electrons_per_atom": 1.6, "centre_eV": -10.47, "lower_mark_eV": -12.5, "upper_mark_eV": -4.8}, "As 4p": {"electrons_per_atom": 4.1, "centre_eV": -2.45, "lower_mark_eV": -5.8, "upper_mark_eV": -0.6}}, "shares_within_0.3_eV_of_the_valence_band_top_percent": {"As 4p": 83, "Ca 3d": 9, "Si 3p": 3, "As 4s": 1, "the rest": 4}, "shares_within_0.3_eV_of_the_conduction_band_bottom_percent": {"Ca 3d": 27, "As 4p": 22, "Si 3p": 14, "As 4s": 6, "the rest": 31}, "shares_of_the_highest_filled_state_percent": {"As 4p": 86, "Ca 3d": 7, "Si 3p": 2, "As 4s": 1, "the rest": 4}, "shares_of_the_lowest_empty_state_percent": {"Ca 3d": 37, "Si 3p": 28, "As 4p": 15, "As 4s": 8, "the rest": 12}}, "ground_state": {"method": "r²SCAN", "program": "our DFT code", "energy_above_hull_meV_per_atom": 68, "magnetic_order": "none"}, "notes_on_the_results": {"notes": ["Part of Si 3p lies far down, among the s bands, which pull its lower mark down to −11.1 eV, and can pull its centre too, which comes out at −5.14 eV, so neither is given as a value."]}, "run_times": {"this_property": ["Our DFT code, r²SCAN single point with density of states, 2 runs (32 atoms, 48 k-points, 256-point k-mesh for the density of states): 2.7 to 3.0 min each on 16 vCPUs (Intel Xeon).", "Of these, the runs added for the analysis of the shells (methods run: r²SCAN) used 49 vCPU-minutes.", "Of these, the runs added for the analysis of the band edges (methods run: r²SCAN) used 43 vCPU-minutes.", "A calculation may also rest on runs that weren't added for it."]}}